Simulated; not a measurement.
{"formula": "WAlSi", "space_group": "Fdd2", "property": "Bader charges", "method": {"name": "r²SCAN, with Bader's analysis of the density", "program": "our DFT code", "known_error": "In our tests on over 100 crystals, our DFT code's and VASP's mean charges of an element differed by 0.01 e in the median, and by about 0.3 e at most, in perchlorates, where our DFT code's match a calculation with all the electrons."}, "notes": ["A Bader charge is not an oxidation state: in a salt it's usually smaller, and in an alloy it also counts how the atoms share the space.", "Our own script averages the atoms' charges, and gives any maximum of the density on a bond between two like atoms of a non-metal or metalloid to those atoms.", "Electrons between the atoms, as in an electride, count as an atom's unless the density has a maximum there.", "The values leave out spin–orbit coupling."], "caution": "The crystal's structure or ground state is in some doubt; see the notes after the results.", "structure": {"cell": {"a": 4.732, "b": 8.735, "c": 8.228}, "sites": [["W", "8a", 0, 0, 0], ["Al", "8a", 0, 0, 0.3406], ["Si", "8a", 0, 0, 0.6624]], "relaxed_in": "r²SCAN", "starting_structure": "a calculated one from the Alexandria database"}, "values": {"mean_charges_e": {"W": -1.04, "Al": 1.92, "Si": -0.87}, "mean_basin_volumes_Å3": {"W": 20.6, "Al": 5.5, "Si": 16.4}}, "ground_state": {"method": "r²SCAN", "program": "our DFT code", "energy_above_hull_meV_per_atom": 21, "magnetic_order": "none"}, "notes_on_the_results": {"notes": ["The remaining notes are on the crystal's structure and ground state.", "Another structure of this formula, one built by analogy with a form of MoAlGe, in space group P3_212, lies 21 meV per atom below the crystal."]}, "run_times": {"this_property": ["Our DFT code, r²SCAN single point with Bader charges (6 atoms, 1,215 k-points): 38 s on 4 vCPUs (AMD EPYC)."]}}